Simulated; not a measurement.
{"formula": "ZnSnSbAs", "space_group": "Cc", "property": "point defect", "of": {"defect": "C on As's site"}, "method": {"name": "r²SCAN+rVV10 supercell at one k-point, searched from several starting structures in PBEsol, corrected for its size, and set against HSE06's band edges", "program": "VASP 6.6.1, with our DFT code for the band edges and the permittivity, and pydefect 0.10.1 for the correction", "known_error": "Twenty-four acceptors' levels were 0.26 eV from measured ones on average, and mostly too deep; formation energies were 0.5 eV off for Schottky and Frenkel pairs, nearly all in halides, and a like calculation of neutral oxygen vacancies was 0.8 eV off."}, "notes": ["Charges from +1 to −1 were calculated, in a supercell of 48 atoms whose images lie 11.3 Å apart. There, at one mean-value k-point, away from Γ, VASP relaxed eleven defect structures with PBEsol, and then, with r²SCAN+rVV10, the best at each charge that the defect held. A relaxation stops, often at its first step in the second functional, once it is predicted to gain under 4 meV more in the first or 8 meV in the second, and that gain is counted. One that runs out of steps may have up to 50 meV left. The size correction (after Kumagai and Oba) uses a static permittivity of 14.4 to 17.0 by axis, from our DFT code's perturbation theory with r²SCAN. That functional gives this crystal a direct gap of only 0.19 eV, so the permittivity is a rough one, from a coarse k-mesh that avoids the points of high symmetry.", "Only the nearest neighbours are listed, so longer bonds may be left out.", "The remaining notes are on the crystal's structure and ground state.", "The ground state's two gaps alone don't show whether spin–orbit coupling has inverted the bands.", "With spin–orbit coupling a gap in r²SCAN+rVV10 is usually too narrow, unless the bands are inverted, so it needn't be nearer the real one than the gap without."], "caution": "Some of these results are doubtful; see the notes after them.", "values": {"host_band_gap_eV": 0.51, "stable_charges": [0, -1], "transition_levels": [{"charges": "0/-1", "above_valence_band_eV": 0.01, "below_conduction_band_eV": 0.5, "kind": "shallow acceptor"}], "formation_energy_with_fermi_level_at_valence_band_top_eV": {"0": 2.52, "-1": 2.53}, "formation_energy_with_fermi_level_in_mid_gap_eV": 2.27, "growth_for_these_energies": {"favours_the_defect": "most", "chemical_potentials_from_elements_at_0_K_eV": {"C": 0.0, "As": -0.5}, "in_equilibrium_with": ["the phases into which the crystal would decompose, in its place", "elemental C", "elemental Sn", "elemental Zn", "solid ZnSnAs₂ from the Materials Project"]}}, "structure": {"cell": {"a": 8.575, "b": 8.574, "c": 7.418, "beta": 125.18}, "sites": [["Zn", "4a", 0, 0.1393, 0], ["Sn", "4a", 0.025, 0.3851, 0.5], ["Sb", "4a", 0.1249, 0.1114, 0.7507], ["As", "4a", 0.1498, 0.3632, 0.2494]], "relaxed_in": "r²SCAN+rVV10", "starting_structure": "a calculated one from the Open Quantum Materials Database"}, "ground_state": {"method": "r²SCAN+rVV10", "program": "our DFT code", "energy_above_hull_meV_per_atom": 12, "magnetic_order": "none"}, "notes_on_the_results": {"notes": ["Aligned by the mean electrostatic potential, HSE06's valence-band top lies 0.14 eV below r²SCAN+rVV10's, and its conduction-band bottom 0.19 eV above r²SCAN+rVV10's, whose gap is 0.17 eV with the supercell's settings. These values leave out spin–orbit coupling, which narrows the ground state's gap by 0.11 eV. Unless it is said below, a deep level stays put while those edges move, so its depth changes by that edge's shift.", "The level (0/−1) is shallow: no deeper state of its hole was found by a search that began in PBEsol, and a hydrogen-like model with a calculated band mass of 0.27 free-electron masses binds it by roughly 0.015 eV.", "At a charge of −1, it has 2 Zn at 2.04 Å and 2 Sn at 2.20 Å, where As had 2 Zn at 2.46 Å and 2 Sn at 2.63 Å.", "These energies put the crystal 12 meV per atom above its competing phases of other formulas, which is within the functional's error, so it is taken as level with them, which narrows the chemical potentials' range or fixes them.", "With the Fermi level at the valence-band top, the formation energy is 5.29 eV at a charge of +1. By these runs that charge is never stable, and in a larger cell the defect may not keep it.", "The remaining notes are on the crystal's structure and ground state.", "In r²SCAN+rVV10, a gap as narrow as this crystal's is often half the real one, or less."]}, "run_times": {"this_property": ["Our DFT code, r²SCAN single point, 2 runs (8 atoms): 11 s (45 k-points) and 29 s (180 k-points) on 4 vCPUs (AMD EPYC).", "Our DFT code, r²SCAN single point with band energies (8 atoms, 5×5×5 k-mesh, bands at 194 k-points): 17 s on 16 vCPUs (AMD EPYC).", "Our DFT code, r²SCAN single point with band energies, 2 runs (8 atoms, 5×5×5 k-mesh): 19 s (bands at 5 k-points) and 26 s (bands at 20 k-points) on 4 vCPUs (AMD EPYC).", "Our DFT code, HSE06 single point with band energies, 2 runs (8 atoms, 75 k-points): 2.2 min (bands at 3 k-points) and 3.0 min (bands at 5 k-points) on 16 vCPUs (AMD EPYC).", "Our DFT code, r²SCAN single point with band energies (8 atoms, 75 k-points, bands at 4 k-points): 13 s on 4 vCPUs (AMD EPYC).", "Our DFT code, r²SCAN DFPT permittivity and Born charges with their ground state (8 atoms, 36 k-points): 1.9 min on 16 vCPUs (AMD EPYC).", "Our DFT code, r²SCAN DFPT Γ-point phonons with their ground state (8 atoms, 36 k-points): 28 s on 16 vCPUs (AMD EPYC).", "pydefect, finite-size charge corrections, 11 runs: 2 s each on 4 vCPUs (AMD EPYC), summing to 22 s.", "Its runs, timed or not, include those on the perfect crystal, and any on an element, but not those behind its hull of competing phases."]}}